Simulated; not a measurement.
{"formula": "BaCd2As2", "space_group": "P-3m1", "property": "relaxed structure and formation energy", "method": {"name": "r²SCAN+rVV10", "program": "dft", "known_error": "On compounds with a large volume per atom in our tests, it missed measured formation enthalpies by 0.06 eV per atom and volumes by 1.7% on average. Its competing phases and elements may have used any of our builds. Put on one zero, their energies agreed within 0.13 meV per atom in nine of ten, but about one magnetic run in fifty ended in another state."}, "notes": ["A learned potential took the relaxation's first steps, and DFT finished it. No distortion of lower symmetry was looked for, except any that an order of spins or orbitals brings, so the crystal may be unstable against one.", "The hull is built from a list of measured and predicted phases of these elements, in the same method. Most of those were relaxed by a learned potential and then loosely by DFT, which in a few left the potential's cell as it was.", "The formation energy is relative to bcc Ba, hcp Cd and grey As."], "caution": "Some of these results are doubtful; see the notes after them.", "values": {"formation_energy_eV_per_atom": -0.803, "energy_above_hull_meV_per_atom": 0, "cohesive_energy_eV_per_atom": 3.0, "band_gap_eV": 0.74, "gap_is_direct": true, "least_direct_gap_eV": 0.74, "density_g_per_cm3": 6.25, "volume_Å3_per_atom": 27.21, "magnetic_order": "none", "dimensions_of_bonding": 3, "is_polar": false, "nearest_neighbours_Å": {"Cd–As": 2.74, "Ba–As": 3.3}, "neighbours": {"Ba": "6 As at 3.30 Å [BaAs₆ octahedron, angles 86 to 94°]", "Cd": "4 As (3 at 2.74 and 1 at 2.81 Å) and 3 Cd at 3.28 Å [CdAs₄ tetrahedron]", "As": "4 Cd (3 at 2.74 and 1 at 2.81 Å) and 3 Ba at 3.30 Å"}, "shortest_distances_of_other_pairs_Å": {"Ba–Cd": 3.86}, "lowest_mixture_of_other_formulas": [{"formula": "Ba2Cd2As3", "space_group": "C2/m", "share_of_atoms": 0.7, "formation_energy_eV_per_atom": -0.968, "structure_is_from": "the Materials Project"}, {"formula": "Cd3As2", "space_group": "I4_1/acd", "share_of_atoms": 0.25, "formation_energy_eV_per_atom": -0.152, "structure_is_from": "the Materials Project"}, {"formula": "Cd", "share_of_atoms": 0.05}], "energy_above_that_mixture_meV_per_atom": -87}, "measured": ["The measured band gap is 0.73 eV, at 298 K, by photoluminescence, on a powder, taken here to be of the form with space group P-3m1 (Pike et al., Chemistry of Materials, 2025).", "The measured thermal conductivity of the lattice is 2.83 W/(m K), at about room temperature, by the laser-flash method, on a polycrystal (Kunioka et al., arXiv:1811.10867, 2018).", "A measured gap includes the effects of vibrations and of spin–orbit coupling, which usually narrow it, and an optical one is lower again by the exciton's binding. Where the gap is indirect, a value that isn't said to be direct or indirect may be the lowest direct gap.", "Measured: band gap 0.73 eV (powder, photoluminescence).", "Measured: band gap 0.4 eV (CaAl2Si2-type trigonal, ceramic, four-probe electrical resistivity versus temperature)."], "structure": {"cell": {"a": 4.521, "c": 7.688}, "sites": [["Ba", "1a", 0, 0, 0], ["Cd", "2d", "1/3", "2/3", 0.3708], ["As", "2d", "1/3", "2/3", 0.7367]], "relaxed_in": "r²SCAN+rVV10", "before_relaxation": {"source": "a calculated one from the Materials Project", "space_group": "P-3m1", "cell": {"a": 4.56, "c": 7.756}, "sites": [["Ba", "1a", 0, 0, 0], ["Cd", "2d", "1/3", "2/3", 0.371], ["As", "2d", "1/3", "2/3", 0.7352]]}}, "notes_on_the_results": {"notes": ["Through its 6 As, Ba shares edges with 6 Ba and 6 Cd, and corners with 12 Cd. Through its 4 As, Cd shares edges with 3 Ba and 3 Cd, and corners with 6 Ba and 6 Cd (Cd–As–Cd 111°).", "Learned potentials relaxed some other structures of this formula and put them higher, and DFT didn't calculate them, so one may still be lower. The nearest is in space group Pnma, and is estimated to lie about 35 meV per atom higher.", "The relaxed crystal is itself among the listed phases, one from the Materials Project, and the Materials Project or the COD lists a sample in its space group.", "No moments survive from a start with parallel spins.", "The band gap is direct, at Γ.", "At its size, the gap in r²SCAN+rVV10 is typically 20 to 40% too narrow, by our tests, and can be under half the real one."]}, "run_times": {"relaxation_and_ground_state": ["r²SCAN+rVV10 single point, 3 runs (5 atoms): from 5 s (384 k-points) to 6 s (75 k-points, spin-polarised) on 4 vCPUs (AMD EPYC), summing to 16 s.", "r²SCAN+rVV10 relaxation (5 atoms, 196 k-points, 5 steps): 8 s on 4 vCPUs (AMD EPYC).", "r²SCAN+rVV10 single point with band energies, 5 runs (5 atoms, 196 k-points): from 6 s (bands at 14 k-points) to 14 s (bands at 117 k-points) on 4 vCPUs (AMD EPYC), summing to 41 s.", "Together these used 4.3 vCPU-minutes."]}}